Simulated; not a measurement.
{"series": "Knocking atoms off bare Al(111), then modified (added O: 6 in the cell, or 7.3 per nm²), along the normal", "what_changes": "the kicked atoms", "about": "These values are gathered from the members' own records, and the series may have further members that aren't given here. A pair of members is compared in the methods that have both. The methods disagree on it if two put it in opposite orders, each by more than any stated margin, and it's otherwise too close to tell if one is within that margin. Signs are counted likewise. A percentage is null where the mean size is within the margin. Agreement between methods doesn't show that they're right.", "quantities": [{"quantity": "the least kick that takes it off, in eV", "methods_and_checks": ["Molecular dynamics in r²SCAN in VASP, on few k-points, with each threshold found to within 3%. Where surfaces are compared, each has one site, chosen for its few bonds to the host, and beside a foreign atom if any is. It needn't be the easiest site. A group's atoms all get the same velocity, and the threshold for a recoil of just one of them could be quite different. A sample was searched again in other functionals. Three thresholds in r²SCAN were checked against electron-beam damage. A threshold's largest part is the energy to free an atom, which was checked by 24 elements' cohesive energies, without zero-point or spin–orbit terms. In r²SCAN those are a mean of 0.36 eV (6%) off, and the differences between elements 0.51 eV (25%), of which 94% have the right sign. The three thresholds meet the marks that were set beforehand, but those differences miss theirs, of 20%, so a comparison between elemental solids is rough."], "members": [{"member": "Al from atom 49, with 10 bonds to Al and O", "r²SCAN": 6.89}, {"member": "AlO from atom 49, with 11 bonds to Al and O", "note": "Al₂O leaves. After a weaker kick it comes back while moving fast sideways, and might then bounce off.", "r²SCAN": 11.4}, {"member": "O from atom 61, with 3 bonds to Al", "r²SCAN": 10.4}]}, {"quantity": "the frozen removal energy, in eV", "methods_and_checks": ["In VASP, on few k-points. The energy to take the kicked atoms far away with every atom frozen, theirs and the slab's, as single points on the r²SCAN structure. The slab and the free atoms are each neutral, and each the lowest that a few starting spins led to. The other methods start from r²SCAN's electronic states, and only rVV10 has long-range dispersion. Nothing relaxes, so it's more than a desorption energy. It can't be measured."], "members": [{"member": "Al from atom 49, with 10 bonds to Al and O", "r²SCAN": 6.33, "r²SCAN+rVV10": 6.53, "PBEsol": 6.33, "RPBE": 5.27}, {"member": "AlO from atom 49, with 11 bonds to Al and O", "r²SCAN": 8.11, "r²SCAN+rVV10": 8.34, "PBEsol": 7.9, "RPBE": 6.58}, {"member": "O from atom 61, with 3 bonds to Al", "r²SCAN": 8.28, "r²SCAN+rVV10": 8.35, "PBEsol": 8.53, "RPBE": 7.58}], "agreement": {"margin": 0.1, "all methods": {"on_each_member's_sign": {"agree": 3, "disagree": 0}, "on_each_pair's_order": {"agree": 2, "disagree": 0, "too_close_to_tell": 1}}, "r²SCAN+rVV10 against r²SCAN": {"on_each_member's_sign": {"agree": 3, "disagree": 0}, "on_each_pair's_order": {"agree": 2, "disagree": 0, "too_close_to_tell": 1}, "mean_difference": 0.167, "mean_absolute_difference_as_percent_of_the_mean_size": 2.2, "mean_absolute_difference_in_changes_between_members_as_percent_of_their_mean_size": 8.2}, "PBEsol against r²SCAN": {"on_each_member's_sign": {"agree": 3, "disagree": 0}, "on_each_pair's_order": {"agree": 3, "disagree": 0}, "mean_difference": 0.0133, "mean_absolute_difference_as_percent_of_the_mean_size": 2.0, "mean_absolute_difference_in_changes_between_members_as_percent_of_their_mean_size": 23.6}, "RPBE against r²SCAN": {"on_each_member's_sign": {"agree": 3, "disagree": 0}, "on_each_pair's_order": {"agree": 3, "disagree": 0}, "mean_difference": -1.1, "mean_absolute_difference_as_percent_of_the_mean_size": 14.5, "mean_absolute_difference_in_changes_between_members_as_percent_of_their_mean_size": 42.6}}}]}